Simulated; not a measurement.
{"formula": "CoIr3", "space_group": "P6_3/mmc", "property": "orbital make-up of the electronic states", "method": {"name": "r²SCAN, with Löwdin's projections of the states", "program": "our DFT code", "known_error": "In our tests on 61 crystals, our DFT code and VASP agreed within 0.05 eV on a centre and 1 point on a share nine times in ten, but another choice of orbitals often changes a share by 10 to 60% of itself, and typically moves a centre by 0.1 eV, or by 0.3 for an early metal's d and 0.7 for a metal's p."}, "notes": ["Our DFT code projects the states on free atoms' orbitals, made orthogonal by Löwdin's method, and our own script averages over energy, so counts and shares are approximate.", "A shell's centre is the mean energy of the middle 80% of its filled states, over all its element's atoms, and its marks are the means around their 10% and 90% points. Its count includes its share of the bonds, so a formally empty shell has one too.", "Energies are from the Fermi level, and states are counted down to −12 eV. A shell may have gaps between its marks, so its centre is a mean and needn't be a level. Weight in a distant band can pull a mark far out, and the centre too.", "Densities of states are of both spins, and are converged to about 5%, except beside narrow peaks and in dips. Those at the Fermi level are averaged over about 0.1 eV, so beside a steep edge they take in its tail.", "The rest of the states lies in shells that aren't named, such as most elements' outer s, or in no orbital, as between the atoms. Most metals' empty p shells aren't projected on, so their neighbours' counts and shares take in part of that weight.", "These states are calculated without spin–orbit coupling, which would split Ir 5d.", "The remaining notes are on the crystal's structure and ground state.", "r²SCAN puts the magnetic metals Cr, Fe and Co too low in energy beside many of their compounds, so one that has been made can seem unstable, most of all where that element is among its competing phases.", "r²SCAN can give a metal moments that are too large, or that the real one lacks, and can choose the wrong order."], "caution": "The crystal's structure or ground state is in some doubt; see the notes after the results.", "values": {"filled_shells": {"Co 3d": {"electrons_per_atom": 7.6, "centre_eV": -2.92, "lower_mark_eV": -5.5, "upper_mark_eV": -0.7}, "Ir 5d": {"electrons_per_atom": 7.9, "centre_eV": -3.75, "lower_mark_eV": -6.6, "upper_mark_eV": -0.8}}, "states_at_the_fermi_level_per_eV_per_atom": 0.84, "mean_states_per_eV_per_atom_in_ranges_from_the_fermi_level": {"−1.5 to 0 eV": 1.13, "−0.3 to 0 eV": 0.98, "0 to 0.3 eV": 0.78, "0 to 1.5 eV": 1.06}, "shares_at_the_fermi_level_percent": {"Ir 5d": 61, "Co 3d": 33, "the rest": 6}, "states_at_the_fermi_level_per_eV_per_atom_of_its_element": {"Co 3d": 1.11, "Ir 5d": 0.68}}, "structure": {"cell": {"a": 5.386, "c": 4.324}, "sites": [["Co", "2c", "1/3", "2/3", 0.25], ["Ir", "6h", 0.8311, 0.6622, 0.25]], "relaxed_in": "r²SCAN", "starting_structure": "a calculated one from the Alexandria database"}, "ground_state": {"method": "r²SCAN", "program": "our DFT code", "energy_above_hull_meV_per_atom": 46, "magnetic_order": "ferromagnetic"}, "notes_on_the_results": {"notes": ["Within 1.5 eV of the Fermi level the density of states, per eV and atom and averaged over about 0.1 eV, is highest (1.59) at +1.10 eV. It stays above half of that from +0.38 to +1.43 eV. Within 1.5 eV of the Fermi level it is lowest (0.69) at the upper end of that range.", "The remaining notes are on the crystal's structure and ground state.", "Another structure of this formula, one built by analogy with a form of NiIr₃, in space group I4/mmm, lies 43 meV per atom below the crystal."]}, "run_times": {"this_property": ["Our DFT code, r²SCAN single point with density of states (8 atoms, 8×8×8 k-mesh, 2,940-point k-mesh for the density of states, spin-polarised): 43 s on 16 vCPUs (Intel Xeon)."]}}